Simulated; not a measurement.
{"formula": "ZnSnSb2", "space_group": "I-42d", "property": "surface energy and band edges", "of": {"face": "(1 0 1)", "termination": "half a plane of Sb, with Zn at 0.70 Å beneath it as cut"}, "method": {"name": "r²SCAN+rVV10 on a slab", "program": "dft", "known_error": "In our r²SCAN tests on ten faces, ionisation energies were 0.8 eV too low on average and up to 1.7 (MgO and ZnO), and seven faces' affinities 0.4 eV off on average and up to 1.2; the surface energy is untested."}, "notes": ["The band edges are the crystal's own, and leave out the face's states in the gap.", "The cut leaves half of one plane on each side, and a face that ends in a whole plane can have very different values.", "The cut breaks 6.8 Zn–Sb (2.63 Å) and 2.3 Sn–Sb (2.82 Å) bonds per nm², for the two new faces together.", "The slab is bare and stoichiometric. A learned potential (PET-OMat) chose its cut and starting positions, from which r²SCAN+rVV10 relaxed it, with its middle held. A reconstruction may have been missed.", "The remaining notes are on the crystal's structure and ground state.", "With spin–orbit coupling a gap in r²SCAN+rVV10 is usually too narrow, so it needn't be nearer the real one than the gap without."], "caution": "Some of these results are doubtful; see the notes after them.", "structure": {"cell": {"a": 6.28, "c": 12.601}, "sites": [["Zn", "4a", 0, 0, 0], ["Sn", "4b", 0, 0, 0.5], ["Sb", "8d", 0.2233, 0.25, 0.125]], "relaxed_in": "r²SCAN+rVV10", "starting_structure": "a calculated one from the Materials Project", "slab": {"atoms": 64, "thickness_A": 22.5, "surface_cell": {"a": 6.28, "b": 14.08, "gamma": 90.0}}}, "values": {"surface_energy_J_per_m2": 0.72, "ionisation_energy_eV": 4.35, "electron_affinity_eV": 4.11, "gap_at_face_eV": 0.11, "empty_surface_states_below_conduction_bottom_eV": 0.14, "tensile_surface_stress_averaged_over_directions_N_per_m": 1.2, "outer_atoms_move_out_from_slab_middle_A": {"Sb": -0.17}}, "ground_state": {"method": "r²SCAN+rVV10", "program": "dft", "energy_above_hull_meV_per_atom": 0, "magnetic_order": "none"}, "notes_on_the_results": {"notes": ["A calculation of the band edges in HSE06 failed.", "The values leave out spin–orbit coupling, which takes the crystal's gap from 0.25 to 0.00 eV, and can move both band edges. If it inverts the bands, the real face may have states that cross the gap.", "Another cut of this face gives 0.71 J/m², as the mean of its two sides.", "The remaining notes are on the crystal's structure and ground state.", "In r²SCAN+rVV10, a gap as narrow as this crystal's is often half the real one, or less."]}, "run_times": {"this_property": ["The learned potential PET-OMat, screening and relaxations of candidate slabs, 3 runs (at most 128 atoms): from 30 s (1 face) to 3.8 min (13 faces) on 16 vCPUs (Intel Xeon), summing to 5.3 min.", "r²SCAN+rVV10 relaxation in a fixed cell, 12 runs (cell with vacuum): from 2.8 min (24 atoms, 9 k-points, 3 steps) to 77 min (64 atoms, 18 k-points, 5 steps) on 16 vCPUs, summing to 4.1 h.", "r²SCAN+rVV10 single point, 24 runs: from 27 s (24 atoms, 12 k-points, cell with vacuum) to 37 min (48 atoms, 49 k-points, cell with vacuum) on 16 vCPUs, summing to 2.0 h.", "r²SCAN+rVV10 single point, 3 runs: from 39 s (8 atoms, 120 k-points) to 54 s (16 atoms, 60 k-points) on 4 vCPUs, summing to 2.3 min.", "r²SCAN+rVV10 single point, 2 runs (64 atoms, 36 k-points, cell with vacuum): 5.8 to 10 min each on 32 vCPUs.", "r²SCAN+rVV10 single point with band energies, 3 runs (cell with vacuum): from 8.9 min (40 atoms, 16 k-points, bands at 20 k-points) to 26 min (64 atoms, 10 k-points, bands at 14 k-points) on 16 vCPUs (AMD EPYC), summing to 49 min.", "r²SCAN+rVV10 single point with band energies (8 atoms, 75 k-points, bands at 1 k-point): 24 s on 4 vCPUs (AMD EPYC).", "HSE06 single point with band energies, 2 runs (8 atoms, 75 k-points, bands at 3 k-points): 48 to 52 s each on 16 vCPUs (AMD EPYC).", "HSE06 single point, 3 runs (cell with vacuum): from 14 min (24 atoms, 9 k-points) to 36 min (32 atoms, 6 k-points) on 16 vCPUs, summing to 69 min.", "HSE06 single point (48 atoms, 8 k-points, cell with vacuum): 43 min on 32 vCPUs (AMD EPYC).", "HSE06 single point, unfinished (48 atoms, 6 k-points, cell with vacuum): 5.0 h on 32 vCPUs (Intel Xeon).", "Together these used 322 vCPU-hours.", "These runs were for 6 cuts of its faces together."]}}